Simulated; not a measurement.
{"title": "Selective deposition: HfCl₄ [hafnium tetrachloride] on a layer of the inhibitor butanal on bare C54-TiSi₂(001)", "layer": {"each_molecule_binds_by": "butanal → C₄H₇O* + H*", "molecules_in_the_full_cell": 6, "molecules_per_nm2": 3.8, "note": "The layer is taken as given here, whether or not it would form and last at a process's temperature."}, "notation": "A star marks what is bound to the surface, and an inhibitor's group is written as its formula in square brackets.", "series": [{"series": "Selective deposition: HfCl₄ [hafnium tetrachloride] on a layer of butanal on each surface", "what_changes": "the surface"}, {"series": "Selective deposition: each precursor on a layer of butanal on bare C54-TiSi₂(001)", "what_changes": "the precursor"}, {"series": "Selective deposition: HfCl₄ [hafnium tetrachloride] on a layer of each inhibitor on bare C54-TiSi₂(001)", "what_changes": "the inhibitor"}], "method": {"slab": "The slab was cut from the bulk crystal, with 4 atomic layers. The lowest 2 are held at the bulk's places. Learned potentials proposed the layer's packing. For this record DFT relaxed all but the 48 held atoms of the slab's 174 (Ti₃₂Si₆₄C₂₄H₄₈O₆), in a periodic cell of 12.55 by 12.62 Å at 98° (1.57 nm²) that is 27.5 Å high. Those atoms and that height are the full layer's.", "dft": "Plane-wave PAW DFT, with a cutoff of 540 eV (around which the plane waves fade out), a 2×2 mesh of k-points shifted from Γ by 0.5 and 0.5 of a step, Gaussian smearing of 0.2 eV and a dipole correction. Each gas is one molecule in a box, at the same cutoff. Structures were converged on r²SCAN+rVV10's own forces, to 0.05 eV/Å, or at worst 0.1, unless a doubt says otherwise, by our optimiser, in which a learned potential only chooses the next point. Each energy is then a single point with a search for lower electronic states, magnetic ones included. The values in optB88-vdW and rev-vdW-DF2 are such single points on r²SCAN+rVV10's structures, and not those methods' own minima or saddles.", "search": "The structures were proposed by the potential PET-MAD (PET-MAD-S 1.6, learned from r²SCAN without spin), with D3(BJ) added. For binding, the whole precursor was dropped on the layer from up to 32 starts, and the lowest were briefly annealed with the layer. A reaction's own start counts as bound too, unless the potential's way in to it has a hump that would hinder it. A lower start behind such a hump is noted, or listed as a reaction if it binds by over 1.8 eV. Each search's energies count from the lowest, in DFT, of a few forms of the layer alone, among them any lower one that it had itself made. These reactions were searched, unless a note says otherwise: the sort that is fastest on the clean face and up to two others, at the roomiest places that the layer leaves, and the likeliest of a few sorts of attack on the inhibitor. For each, the precursor was lowered into the layer from up to 32 starts, held with its bonds half made, and annealed. The lowest structures were climbed to saddles, or scanned along those bonds. Where the top was low, the precursor was also drawn back out by stages, to look for a higher point on its way in. DFT then converged the best path's top and its products, but didn't follow the path between them. A saddle has a negative curvature in DFT along the reacting bonds, and may have soft unstable motions besides. Where none was reached, the top is a structure that springs held, without the springs' energy, which can lie above or below the true saddle. Where the way in has a top too, the values are for the one whose free energy at 500 K is estimated to be higher, and each rate takes whichever is higher by its own method and temperature. A second learned potential also annealed some of the best structures, and its structure is used where DFT found that clearly lower. A lower pose or path, or another reaction altogether, may exist.", "states": "All of these are r²SCAN+rVV10's, unless a key names another method. An atom's number is its place in the cell, and a bonded neighbour is any atom within about 1.3 times the sum of the covalent radii, which at a saddle can be a mere contact. Energies count from the surface before the step, with any arriving gas far away. The dipole is the whole cell's, and is positive where its positive end is on top. The room above a site is the mean distance to the inhibitors' nearest heavy atom from points 1.5, 3 and 4.5 Å above it, each counted up to 6 Å. Positions are those of the precursor and the atoms that hold it, with the vacuum along +z.", "rates": "Rates are by transition-state theory, from each named method's energies on r²SCAN+rVV10's structures, with a value for each temperature. The spread is the range of the methods' logarithms. rev-vdW-DF2 and optB88-vdW are close kin, so their agreement shows little. Gases are ideal, with their translation, rigid rotation, symmetry number and spin. Vibrations from the clean face are r²SCAN+rVV10's harmonic ones for the same sort of state without the inhibitor, so they leave out any entropy that crowding takes. Estimated vibrations come from a rule of ours, which turns a gas's rigid motions into soft vibrations and is fitted to calculated ones, so their prefactors are only typical ones. On 919 calculated states, most of them outside that fit, it misses the free energy's thermal part by 12% on average (about 13-fold in a rate at 280 °C), and by far more with bulky ligands, so it's shifted to match a like calculated state where there is one. Every site is taken to cover 0.2 nm², to match the calculated one, to ignore its neighbours and to trap each molecule that strikes it while it's empty. Desorption follows from that by detailed balance. “At once” marks a constant over kT/h, about 10¹³ s⁻¹, where this theory fails and no spread is given. A reaction's rate is how fast an unreacted site is converted for good, if that were its only reaction. A product can fall back until its by-product leaves, or until a further step uses it up, which is assumed to take a second. Only the time that a site spends unreacted is counted, so a rate can exceed that step's. The rate includes the wait for a molecule, so it can't exceed the collisions, and methods that all reach that limit may still differ on the barrier. Tunnelling, other conformers and a weakly bound molecule's free gliding are left out, so the spread isn't the whole error. These are single steps on an ideal face, and not rates of growth."}, "known_errors": ["This method's transition states missed our check against measurements: r²SCAN+rVV10 put 18 of 19, mostly of small molecules on silicon and metals, lower against the gas than experiments do, and was off by 0.38 eV on average (76% of their mean size, or 3.7 decades in a rate at 250 °C), and rev-vdW-DF2 by 0.30 eV (59%). A second check judged r²SCAN+rVV10's mean errors by pass marks that we fixed beforehand. Its measurements are mostly of small molecules, and its desorptions mostly of weakly bound ones, near 200 K. The 55 free-energy barriers to desorption from metals were 22% off, mostly too high, which passes, but is no better than guessing one value for all (rev-vdW-DF2 was 30% off, mostly too low, and misses). Without Au and Ag r²SCAN+rVV10's error is 32%, which would miss. The 31 on bare oxides and graphite were 18% off, which passes (rev-vdW-DF2 was 29% off, and misses). The 20 prefactors of desorption were 1.5 decades off, mostly too high, which only just passes, but is no better than guessing one value for all. The 16 free-energy barriers to a first reaction on metals were 26% off, mostly too low, which misses (rev-vdW-DF2 was 26% off, mostly too low, and misses). The 14 free-energy barriers to a layer's decomposition on metals were 51% off, mostly too high, which misses, and is no better than guessing one value for all (rev-vdW-DF2 was 50% off, and misses). The worst was four times too high, in a perfect layer that left its fragments no free site, and 3 more layers gave no value. The 10 chances that a precursor reacts at a collision were 4.2 decades off, too high in 8, which misses, and is no better than guessing one value for all (rev-vdW-DF2 was 4.0 decades off, too high in 8, and misses). About half of those references are our estimates from the dose that saturates a face, whereas the calculation is for its best site. The 12 chances that H₂ or CH₄ reacts at a collision with a metal were 1.6 decades off, too high in 12, which passes (rev-vdW-DF2 was 1.0 decades off, too high in 10, and passes). The 43 full layers' densities were 27% off, which misses. On metals the outcome was right for 42 of 43 molecules that react on heating, and 18 of 27 that leave whole, which misses. Another 5 of its slowest cases hadn't ended. No rate was checked for a precursor of Mo, Ru or Hf, on a native oxide, or for any precursor on a layer.", "The layer is one packing in a small periodic cell, on an ideal slab, and a missing molecule repeats in every cell. A real layer has a range of gaps, and boundaries and dirt, and can spread aside to make room. A co-reactant can also change it, as by hydrolysing a silane's remaining ligands. So these numbers don't say whether a real film grows. No barrier in a layer has been checked against a measurement.", "Forty cases on layers were searched again, from another seed and with twice the effort. In r²SCAN+rVV10, 76 bound states moved by 0.06 eV on average (5% of the binding), and three were lower by 0.2 to 0.9 eV. 126 reactions' tops moved by 0.15 eV (13% of their mean distance from the gas's level): 12 were lower by 0.2 to 1.3 eV, and 14 higher by 0.2 to 1.0. So the fastest rate at 250 °C moved over a hundredfold on 17 of 75 faces. Both searches share their potentials and their rules for sites, and can miss the same path.", "Outside the rates, energies are electronic ones, extrapolated to no smearing, with no zero-point, thermal or entropy terms and no spin–orbit coupling. They hold for this slab and coverage, and the slab's size wasn't varied for this case.", "These are calculated steps on ideal slabs, and no forecast of whether or where a film grows, even where the methods agree. A rule that we built on such steps called 22 of 50 published cases of selective deposition rightly (44%), where always saying “no selectivity” gets 25.", "The TiSi₂(001) slab isn't in its lowest form. The values here count from the slab as it was prepared, unless they say otherwise. We didn't test whether a state has taken a lower form."], "on_the_full_layer": {"the_layer_alone": {"room_above_the_roomiest_site_Å": 2.8, "work_function_eV": 3.72, "dipole_e_Å": 0.12}, "binding": {"doubts": ["Some of these results are doubtful; see the notes after them."], "value": {"quantity": "adsorption energy of the whole precursor, which is negative where it binds", "eV": {"r²SCAN+rVV10": -1.66, "optB88-vdW": -1.7, "rev-vdW-DF2": -1.44}, "agreement": "The slab's 3 methods with dispersion agree on the sign, and span 0.26 eV, or 16% of r²SCAN+rVV10's value."}, "held_by": "bonding of its Hf to an inhibitor's O and bonding of its Cl to the face's Ti", "shortest_distances_Å": {"its Cl to the face's Ti": 2.52, "its Hf to an inhibitor's O": 2.04}, "height_of_its_Hf_above_the_undisturbed_layer's_highest_heavy_atom_Å": -2.0, "bader_charge_of_the_bound_molecule_e": -0.13, "notes_on_the_results": {"doubts": ["The search moved inhibitors by up to 2.0 Å across the face, and the energies include that. No barrier to those moves was calculated, so the layer may block more than this shows."]}}, "reactions": [{"sort": "scission of its Hf–Cl bond", "equation": "HfCl₄ → HfCl₃* + Cl*", "outcome": "Its products didn't keep their bonds as DFT relaxed them."}, {"sort": "an attack at the O that anchors the inhibitor, with a ligand going to the face's Si", "equation": "[C₄H₇O]* + HfCl₄ → Cl* + [C₄H₇O]HfCl₃*", "outcome": "Its products didn't keep their bonds as DFT relaxed them."}], "rates": {"celsius": [150, 250, 350], "gas_pressure_Pa": 10, "log10_collisions_with_a_site_per_second": [4.2, 4.1, 4.1], "the_whole_molecule": {"vibrations": "estimated", "entropy_of_adsorption_J_per_mol_K_at_250_C_and_1_bar": -187, "desorption": {"log10_prefactor_per_second_at_250_C": 17.6, "arrhenius_activation_energy_eV_at_250_C": {"r²SCAN+rVV10": 1.46, "rev-vdW-DF2": 1.24, "optB88-vdW": 1.5}, "log10_rate_constant_per_second": {"r²SCAN+rVV10": [0.3, 3.6, 5.8], "rev-vdW-DF2": [2.8, 5.7, 7.6], "optB88-vdW": [-0.2, 3.2, 5.5], "spread": [3.0, 2.5, 2.1]}}, "log10_share_of_sites_taken_if_it_did_not_react": {"r²SCAN+rVV10": [0.0, -0.1, -1.8], "rev-vdW-DF2": [0.0, -1.6, -3.5], "optB88-vdW": [0.0, -0.1, -1.5], "spread": [0.0, 1.5, 2.0]}}}, "notes_on_the_results": {"doubts": ["No reaction with lasting products was found, which doesn't show that there is none."]}}, "on_the_layer_with_one_molecule_missing": {"the_layer_alone": {"room_above_the_roomiest_site_Å": 3.1, "work_function_eV": 3.61, "dipole_e_Å": 0.21}, "binding": {"doubts": ["Some of these results are doubtful; see the notes after them."], "value": {"quantity": "adsorption energy of the whole precursor, which is negative where it binds", "eV": {"r²SCAN+rVV10": -1.68, "optB88-vdW": -1.72, "rev-vdW-DF2": -1.57}, "agreement": "The slab's 3 methods with dispersion agree on the sign, and span 0.15 eV, or 9% of r²SCAN+rVV10's value."}, "held_by": "bonding of its Hf to an inhibitor's O, bonding of its Cl to the face's Ti, bonding of its Hf to the face's Si and bonding of its Hf to an inhibitor's H", "shortest_distances_Å": {"its Hf to the face's Si": 2.82, "its Cl to the face's Ti": 2.4, "its Hf to an inhibitor's O": 2.08}, "height_of_its_Hf_above_the_undisturbed_layer's_highest_heavy_atom_Å": -2.3, "bader_charge_of_the_bound_molecule_e": -0.35, "notes_on_the_results": {"doubts": ["The search moved inhibitors by up to 1.7 Å across the face, and the energies include that. No barrier to those moves was calculated, so the layer may block more than this shows."]}}, "reactions": [{"sort": "scission of its Hf–Cl bond", "equation": "HfCl₄ → HfCl₃* + Cl*", "outcome": "DFT converged a saddle, which in the learned potential leads from the whole precursor to the products. That top lies below the bound precursor, so no barrier from there was found.", "doubts": ["Some of these results are doubtful; see the notes after them."], "values": [{"quantity": "energy of the saddle, from the layer and the gas apart", "eV": {"r²SCAN+rVV10": -2.12, "optB88-vdW": -2.17, "rev-vdW-DF2": -1.96}, "agreement": "The slab's 3 methods with dispersion agree on the sign, and span 0.21 eV, or 10% of r²SCAN+rVV10's value."}, {"quantity": "that top less the same reaction's on the clean face, each from its own reactants apart, in its own cell and at its own best site, which needn't be the same one", "eV": {"r²SCAN+rVV10": 1.28, "optB88-vdW": 1.04, "rev-vdW-DF2": 1.26}, "agreement": "The slab's 3 methods with dispersion agree on the sign, and span 0.24 eV, or 19% of r²SCAN+rVV10's value."}, {"quantity": "reaction energy with all the products on the surface, from the layer and the gas apart", "eV": {"r²SCAN+rVV10": -2.15, "optB88-vdW": -2.2, "rev-vdW-DF2": -1.99}, "agreement": "The slab's 3 methods with dispersion agree on the sign, and span 0.21 eV, or 10% of r²SCAN+rVV10's value."}], "states": [{"state": "the reaction's top", "energy_eV": -2.12, "lengths_Å": {"Hf162–Cl163": 3.38, "Cl163–Ti73": 2.31}, "height_of_its_Hf_above_the_undisturbed_layer's_highest_heavy_atom_Å": -2.3, "bonded_neighbours_Å": {"Ti73": "Cl163 2.31, 8 Si at 2.54 to 2.76", "Hf162": "O127 2.06, H122 2.11, Cl166 2.39, Cl165 2.39, Cl164 2.52, Si93 2.79, Si87 3.01", "Cl163": "Ti73 2.31"}, "bader_charges_e": {"Ti73": 1.38, "Hf162": 2.27, "Cl163": -0.64}, "work_function_eV": 4.48, "dipole_e_Å": -0.53}, {"state": "the products on the surface", "energy_eV": -2.15, "lengths_Å": {"Hf162–Cl163": 3.95, "Cl163–Ti73": 2.29}, "height_of_its_Hf_above_the_undisturbed_layer's_highest_heavy_atom_Å": -2.3, "bonded_neighbours_Å": {"Ti73": "Cl163 2.29, 8 Si at 2.54 to 2.76", "Hf162": "O127 2.07, H122 2.09, Cl166 2.38, Cl165 2.38, Cl164 2.52, Si93 2.76, Si87 2.98", "Cl163": "Ti73 2.29"}, "bader_charges_e": {"Ti73": 1.39, "Hf162": 2.25, "Cl163": -0.63}, "work_function_eV": 4.46, "dipole_e_Å": -0.51}], "positions_Å": {"the reaction's top": "Ti73 0.45 2.39 12.44; Ti79 1.44 7.07 12.62; Si87 4.30 6.52 12.51; Si93 2.08 4.51 12.29; H122 3.09 6.69 13.64; O127 4.36 3.36 14.20; Hf162 3.19 4.94 14.82; Cl163 0.59 2.77 14.72; Cl164 1.00 6.17 15.04; Cl165 2.81 3.86 16.92; Cl166 4.92 6.24 15.82"}, "notes_on_the_results": {"doubts": ["The search moved inhibitors by up to 2.3 Å across the face, and the energies include that. No barrier to those moves was calculated, so the layer may block more than this shows.", "Bonds that the equation doesn't show have changed in the reaction's top (Si86–C100 parted), and its energy includes that.", "Bonds that the equation doesn't show have changed in the products on the surface (Si86–C100 parted), and its energy includes that."]}}], "not_searched": ["No further reaction was searched, since in the learned potential the precursor reacts freely with the face itself."], "rates": {"celsius": [150, 250, 350], "gas_pressure_Pa": 10, "log10_collisions_with_a_site_per_second": [4.2, 4.1, 4.1], "the_whole_molecule": {"vibrations": "estimated", "entropy_of_adsorption_J_per_mol_K_at_250_C_and_1_bar": -187, "desorption": {"log10_prefactor_per_second_at_250_C": 17.6, "arrhenius_activation_energy_eV_at_250_C": {"r²SCAN+rVV10": 1.61, "rev-vdW-DF2": 1.5, "optB88-vdW": 1.65}, "log10_rate_constant_per_second": {"r²SCAN+rVV10": [-1.6, 2.1, 4.6], "rev-vdW-DF2": [-0.3, 3.2, 5.5], "optB88-vdW": [-2.0, 1.8, 4.3], "spread": [1.7, 1.4, 1.2]}}, "log10_share_of_sites_taken_if_it_did_not_react": {"r²SCAN+rVV10": [0.0, 0.0, -0.6], "rev-vdW-DF2": [0.0, 0.0, -1.4], "optB88-vdW": [0.0, 0.0, -0.4], "spread": [0.0, 0.0, 1.0]}}, "reactions": [{"equation": "HfCl₄ → HfCl₃* + Cl*", "note": "By r²SCAN+rVV10 at 350 °C its product mostly falls back, so its rate rests on the assumed further step, and would be higher if that is quicker, as when its parts move apart on the metal or one of them desorbs.", "vibrations": "from the clean face and estimated", "over_its_transition_state_from_the_bound_molecule": {"log10_rate_constant_per_second": {"r²SCAN+rVV10": ["at once", "at once", "at once"], "rev-vdW-DF2": ["at once", "at once", "at once"], "optB88-vdW": ["at once", "at once", "at once"]}}, "log10_reverse_rate_constant_per_second": {"r²SCAN+rVV10": [12.2, 12.3, 12.5], "rev-vdW-DF2": [12.2, 12.4, 12.5], "optB88-vdW": [12.3, 12.5, 12.6], "spread": [0.1, 0.2, 0.1]}, "log10_rate_of_first_reaching_its_product_per_site_per_second": {"r²SCAN+rVV10": [4.2, 4.1, 4.1], "rev-vdW-DF2": [4.2, 4.1, 4.1], "optB88-vdW": [4.2, 4.1, 4.1], "spread": [0.0, 0.0, 0.0]}, "log10_rate_per_site_per_second": {"r²SCAN+rVV10": [4.1, 3.8, 2.8], "rev-vdW-DF2": [4.0, 3.4, 1.6], "optB88-vdW": [4.1, 3.8, 3.0], "spread": [0.1, 0.4, 1.4]}}]}}, "notes_on_the_results": {"doubts": ["This four-layer slab takes a slight (2×1) distortion, which is calculated and not a measured one."]}, "run_times": ["annealing of the layer with the learned potential PET-MAD and D3(BJ), 2 runs (161 to 174 atoms): 434 to 641 s each on 16 vCPUs (AMD EPYC, Intel Xeon).", "search for the precursor's poses on the layer with the learned potential PET-MAD and D3(BJ), 2 runs (166 to 179 atoms): 987 to 1,280 s each on 16 vCPUs (AMD EPYC).", "search for the precursor's reaction in the layer with the learned potential PET-MAD and D3(BJ), 3 runs (166 to 179 atoms): 2,684 to 5,681 s each on 16 vCPUs (AMD EPYC).", "r²SCAN+rVV10 relaxation of a molecule in the DFT code, with the learned potential PET-MAD choosing the steps (5 atoms): 19 s on 8 vCPUs (AMD EPYC).", "r²SCAN+rVV10 single point of a molecule in the DFT code, with a search for lower electronic states (5 atoms): 35 s on 8 vCPUs (AMD EPYC).", "r²SCAN+rVV10 relaxation, with the learned potential PET-MAD choosing the steps, 12 runs (161 to 179 atoms): 72 to 332 s each on 16 vCPUs (AMD EPYC, Intel Xeon).", "anneals by molecular dynamics, and relaxations with a learned potential, and not DFT, 4 runs (166 to 179 atoms): 73 to 155 s each on one shared H100.", "r²SCAN+rVV10 single point, with a search for lower electronic states, 7 runs (161 to 179 atoms): 631 to 1,357 s each on 16 vCPUs (AMD EPYC, Intel Xeon).", "rev-vdW-DF2 single point, with a search for lower electronic states, 6 runs (161 to 179 atoms): 312 to 1,032 s each on 16 vCPUs (AMD EPYC, Intel Xeon).", "optB88-vdW single point, with a search for lower electronic states, 6 runs (161 to 179 atoms): 324 to 910 s each on 16 vCPUs (AMD EPYC, Intel Xeon).", "rev-vdW-DF2 single point of a molecule in the DFT code, with a search for lower electronic states (5 atoms): 25 s on 8 vCPUs (AMD EPYC).", "optB88-vdW single point of a molecule in the DFT code, with a search for lower electronic states (5 atoms): 25 s on 8 vCPUs (AMD EPYC).", "r²SCAN+rVV10 search for a saddle in the DFT code, with the learned potential PET-MAD choosing the steps (166 atoms): 514 s on 16 vCPUs (Intel Xeon)."]}